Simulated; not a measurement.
{"formula": "CuNbTe2", "space_group": "P2_1/m", "property": "orbital make-up of the electronic states", "method": {"name": "r²SCAN, with Löwdin's projections of the states", "program": "our DFT code", "known_error": "In our tests on 61 crystals, our DFT code and VASP agreed within 0.05 eV on a centre and 1 point on a share nine times in ten, but another choice of orbitals often changes a share by 10 to 60% of itself, and typically moves a centre by 0.1 eV, or by 0.3 for an early metal's d and 0.7 for a metal's p."}, "notes": ["Our DFT code projects the states on free atoms' orbitals, made orthogonal by Löwdin's method, and our own script averages over energy, so counts and shares are approximate.", "A shell's centre is the mean energy of the middle 80% of its filled states, over all its element's atoms, and its marks are the means around their 10% and 90% points. Its count includes its share of the bonds, so a formally empty shell has one too.", "Energies are from the Fermi level, and states are counted down to −12 eV, or −17 for Nb 4d, Te 5s and Te 5p. A shell may have gaps between its marks, so its centre is a mean and needn't be a level. Weight in a distant band can pull a mark far out, and the centre too.", "Densities of states are of both spins, and are converged to about 5%, except beside narrow peaks and in dips. Those at the Fermi level are averaged over about 0.1 eV, so beside a steep edge they take in its tail.", "The rest of the states lies in shells that aren't named, such as most elements' outer s, or in no orbital, as between the atoms. Most metals' empty p shells aren't projected on, so their neighbours' counts and shares take in part of that weight.", "These states are calculated without spin–orbit coupling, which would split Te 5p."], "values": {"filled_shells": {"Cu 3d": {"electrons_per_atom": 9.8, "centre_eV": -3.09, "lower_mark_eV": -4.3, "upper_mark_eV": -1.8}, "Nb 4d": {"electrons_per_atom": 4.4, "centre_eV": -2.27, "lower_mark_eV": -6.4, "upper_mark_eV": -0.5}, "Te 5s": {"electrons_per_atom": 1.8, "centre_eV": -11.9, "lower_mark_eV": -12.8, "upper_mark_eV": -7.9}, "Te 5p": {"electrons_per_atom": 4.3, "centre_eV": -3.57, "lower_mark_eV": -5.8, "upper_mark_eV": -1.3}}, "states_at_the_fermi_level_per_eV_per_atom": 0.34, "mean_states_per_eV_per_atom_in_ranges_from_the_fermi_level": {"−1.5 to 0 eV": 0.56, "−0.3 to 0 eV": 0.29, "0 to 0.3 eV": 0.29, "0 to 1.5 eV": 0.36}, "shares_at_the_fermi_level_percent": {"Nb 4d": 52, "Te 5p": 34, "Cu 3d": 8, "Te 5s": 1, "the rest": 4}, "states_at_the_fermi_level_per_eV_per_atom_of_its_element": {"Cu 3d": 0.11, "Nb 4d": 0.71, "Te 5s": 0.009, "Te 5p": 0.23}}, "structure": {"cell": {"a": 6.784, "b": 3.851, "c": 7.32, "beta": 108.39}, "sites": [["Cu", "2e", 0.1032, 0.25, 0.0921], ["Nb", "2e", 0.3263, 0.25, 0.506], ["Te", "2e", 0.506, 0.25, 0.2134], ["Te", "2e", 0.9942, 0.25, 0.7089]], "relaxed_in": "r²SCAN", "starting_structure": "a calculated one from the Materials Project"}, "ground_state": {"method": "r²SCAN", "program": "our DFT code", "energy_above_hull_meV_per_atom": 24, "magnetic_order": "none"}, "notes_on_the_results": {"notes": ["Within 1.5 eV of the Fermi level the density of states, per eV and atom and averaged over about 0.1 eV, is highest (0.92) at +1.40 eV. Within 1.5 eV of the Fermi level it is lowest (0.13) at +0.70 eV."]}, "run_times": {"this_property": ["Our DFT code, r²SCAN single point with density of states (8 atoms, 270 k-points, 1,700-point k-mesh for the density of states): 47 s on 16 vCPUs (Intel Xeon)."]}}